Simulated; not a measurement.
{"material": "amorphous SiO₂/largely crystalline HfO₂ with an oxide layer of 75% Nb and 25% Al", "family": "dipole layers between amorphous silica and largely crystalline hafnia", "design": {"dopant": "Nb", "codopant": "Al", "share": 25}, "added_cations_1e14_per_cm2": {"Al": 1.81, "Nb": 5.44}, "method": "Learned potentials made this structure. NEP89 quenched the two films, and PET-MAD relaxed them, and then, with every mass set to 25 u, melted the middle of the stack at 5000 K, held it at 3200 K for 4.5 ps, cooled it to 1400 K in 9 ps and then to 100 K, and relaxed it. r²SCAN at 500 eV (PAW, Γ point, dipole correction) then relaxed it for up to 12 steps, towards 0.12 eV/Å. Atoms tagged 0 stayed where the potentials put them, and those tagged 2 moved as one body. The undoped stacks' and crystalline oxides' values were calculated beforehand in the DFT code, with the same PAW files. A threshold shift is the vacuum step of a blank, which is the same stack with a layer of HfO₂, less this stack's.", "check_against_measurements": "This method missed its check: for six elements, differences between mean shifts were 0.32 V off, where 0.25 was allowed and predicting no change gives 0.44. That supports a large change's direction, and not its size. The other quantities are unchecked. Measured with Al alone, in other stacks: +40 mV for each 10¹⁴/cm² (Suarez-Segovia et al., IEEE Electron Device Letters), and +0.12 V for 0.56 nm of its oxide (Zheng et al., IEEE Transactions on Electron Devices, 2022). No measured shift was compared for Nb.", "limits": "There is no silicon channel, gate metal or fixed charge, and the layer was put at the interface by hand. The potentials have no explicit long-range electrostatics. PET-MAD's energies favour large dipoles more than r²SCAN's do, so it probably exaggerates differences between layers. The slab's free faces can set its gap. The melt's height is fixed by an assumed volume for each oxide, which the added thickness mostly repeats.", "note": "This is one small glass. Its step scatters from glass to glass by 0.6 to 1.2 V, depending on the layer, so only the mean of many is a prediction. A state's shares are as the DFT code divides it among the atoms, and another division would give other shares.", "zero_of_the_shifts": "The blank only adds HfO₂ to HfO₂, which should shift nothing, yet its vacuum step lies 0.26 ± 0.05 V from that of the stack with no layer, for an unknown cause. So the zero of these shifts is unsure by about that much, and those from the blank were mostly more negative than the measured ones. This layer's mean shift is negative from the blank and positive from the stack with no layer, so the calculation doesn't show which way it moves a threshold.", "threshold_shift_of_all_cells_V": {"mean": -0.023, "standard_error": 0.067, "cells": 127, "mean_from_the_stack_with_no_layer": 0.238}, "r2SCAN": {"vacuum_step_hafnia_less_silica_eV": -1.935, "slab_gap_eV": 3.245, "highest_filled_state_shares": {"O": 0.94, "Si": 0.01, "Hf": 0.03, "Nb": 0.01, "Al": 0.01}, "lowest_empty_state_shares": {"O": 0.32, "Si": 0.0, "Hf": 0.05, "Nb": 0.62, "Al": 0.0}, "threshold_shift_V": 0.52, "largest_force_left_eV_per_angstrom": 0.076, "dopants": {"Al": {"effective_coordination_number": 4.78, "oxygen_bond_angstrom": 1.832, "share_of_its_oxygens_on_Si": 0.0, "share_of_its_oxygens_on_Hf": 0.6}, "Nb": {"effective_coordination_number": 4.15, "oxygen_bond_angstrom": 1.883, "share_of_its_oxygens_on_Si": 0.29, "share_of_its_oxygens_on_Hf": 0.38}}, "Si_O_Si_bridges": 42, "oxygens_on_one_Si": 12, "O_O_bonds": 0}, "structure_from_the_learned_potentials": {"cell_angstrom": [10.5, 10.5, 29.0], "elements": "O O O O O Si Si O Si Si Si O Si Si O O O Si O Si Si O O Si Si Si O O O O O Si O O O O O O O O Si O O O Si O O O O O O O O Si O O O Si Si O Si Si Si O Si O Si O O O O O Hf O O O Hf O Hf O O O O O O O Hf O O O Hf Hf O O O O Hf O O O O O O Hf Hf O Hf O Hf O O Hf O O Hf Hf O O Hf O Hf O Hf O Hf O Hf O O Hf O Hf O O Hf O O O O O O O Hf Hf Nb O O Al O Nb O O O Nb O Nb O O O O O Nb Al O O O Nb O O O", "tags": "10101100000011110010110100110001001100111010000101011100101101001011011021122222121211221221222121211111111222211122211221121112221212122121121111111111111111111111111111", "positions_angstrom": [[9.508, 7.438, 10.334], [6.463, 9.793, 5.064], [8.184, 6.005, 12.162], [7.145, 3.904, 5.444], [5.316, 3.037, 13.684], [9.336, 0.798, 8.832], [5.062, 9.721, 5.902], [4.737, 3.018, 5.988], [2.286, 0.317, 5.981], [1.471, 7.931, 7.25], [6.609, 5.971, 8.337], [3.157, 4.156, 7.718], [2.328, 5.31, 11.969], [8.535, 6.133, 10.574], [1.148, 8.074, 8.834], [2.873, 2.329, 12.738], [5.326, 6.929, 7.962], [5.747, 4.28, 6.179], [2.231, 6.892, 12.225], [3.699, 2.698, 7.177], [0.148, 8.596, 10.0], [6.925, 8.207, 18.413], [3.79, 0.089, 5.345], [4.244, 3.198, 12.495], [8.681, 3.822, 6.012], [6.807, 9.943, 8.331], [9.893, 9.98, 9.598], [3.813, 8.415, 10.702], [4.597, 8.189, 5.792], [6.177, 4.528, 7.73], [0.676, 4.201, 8.356], [4.006, 1.899, 9.921], [8.748, 3.639, 7.632], [8.982, 10.395, 5.124], [1.247, 4.918, 13.181], [7.039, 6.119, 9.885], [1.889, 9.407, 6.693], [8.011, 6.479, 7.616], [9.748, 2.204, 9.551], [7.702, 0.731, 8.789], [2.136, 4.017, 9.064], [4.516, 2.015, 8.396], [4.201, 0.378, 10.382], [9.978, 0.842, 7.341], [9.97, 1.032, 5.725], [5.452, 10.163, 7.441], [8.366, 7.775, 5.302], [2.49, 2.565, 9.764], [2.732, 6.909, 6.998], [1.152, 8.954, 11.235], [0.962, 0.732, 5.117], [3.125, 9.069, 13.156], [5.236, 6.29, 16.651], [2.596, 8.416, 11.791], [9.45, 2.54, 5.365], [2.49, 1.681, 6.855], [1.113, 9.618, 16.781], [7.912, 9.303, 5.642], [5.04, 9.52, 10.794], [6.237, 9.251, 9.687], [9.066, 6.73, 6.356], [5.783, 1.897, 14.768], [4.341, 6.862, 6.653], [4.889, 5.607, 5.748], [0.763, 9.737, 15.215], [9.337, 5.275, 5.674], [9.72, 3.709, 8.921], [5.655, 9.526, 12.27], [0.046, 7.358, 6.686], [2.118, 5.027, 10.367], [9.261, 4.775, 10.049], [7.828, 9.237, 7.276], [9.6, 9.396, 22.396], [1.627, 5.905, 20.057], [10.186, 7.655, 18.777], [0.213, 0.647, 22.117], [6.932, 7.646, 23.487], [5.78, 2.396, 23.927], [4.341, 2.395, 22.407], [2.972, 9.388, 23.869], [6.52, 0.448, 18.51], [0.528, 5.897, 23.932], [8.634, 2.81, 16.456], [5.781, 5.9, 23.927], [4.305, 4.115, 18.399], [6.749, 2.536, 19.911], [6.932, 4.147, 23.492], [2.971, 5.891, 23.88], [4.123, 9.412, 20.32], [0.214, 4.145, 22.12], [9.597, 2.397, 22.399], [2.855, 7.593, 19.761], [2.935, 0.645, 21.922], [5.461, 4.145, 22.111], [2.972, 2.387, 23.886], [9.456, 4.239, 18.164], [9.599, 5.897, 22.395], [3.818, 2.347, 20.21], [0.528, 2.394, 23.936], [6.829, 4.178, 18.021], [1.151, 1.142, 18.953], [4.916, 0.58, 14.539], [9.031, 9.495, 20.168], [5.422, 2.328, 18.273], [0.447, 5.835, 18.358], [5.711, 2.327, 16.323], [0.09, 9.701, 18.449], [5.462, 7.643, 22.101], [4.343, 5.893, 22.406], [2.938, 7.633, 21.921], [8.219, 2.4, 23.864], [8.351, 7.494, 19.747], [3.781, 4.75, 12.405], [4.39, 7.762, 18.437], [1.68, 7.642, 23.506], [1.679, 4.142, 23.512], [8.188, 4.146, 21.908], [6.44, 9.212, 15.994], [5.494, 5.8, 18.501], [8.188, 0.651, 21.907], [6.929, 0.647, 23.49], [9.445, 5.769, 20.248], [2.923, 0.479, 19.78], [8.219, 9.397, 23.857], [2.894, 4.24, 19.829], [1.362, 3.784, 18.582], [5.261, 9.461, 17.67], [2.936, 4.134, 21.928], [0.529, 9.394, 23.934], [4.345, 9.393, 22.398], [4.059, 0.648, 18.115], [1.681, 0.643, 23.508], [1.745, 0.36, 14.557], [0.216, 7.647, 22.112], [8.068, 4.18, 19.793], [5.781, 9.396, 23.92], [8.22, 5.9, 23.859], [1.674, 9.249, 19.671], [8.19, 7.644, 21.905], [9.77, 10.443, 14.961], [4.168, 5.884, 20.241], [5.459, 0.647, 22.105], [8.001, 0.87, 19.797], [4.836, 9.162, 14.13], [7.295, 6.263, 13.842], [6.958, 5.948, 19.938], [3.981, 8.804, 16.099], [8.069, 4.532, 16.753], [0.726, 8.225, 14.555], [9.116, 1.716, 15.01], [0.37, 5.729, 16.128], [9.3, 0.879, 18.238], [7.512, 4.878, 15.058], [10.491, 2.448, 17.99], [2.88, 6.451, 15.163], [1.734, 2.254, 14.268], [5.735, 7.192, 13.862], [2.63, 3.214, 15.37], [8.36, 7.488, 14.722], [7.371, 1.603, 14.356], [8.287, 6.283, 17.288], [7.84, 8.026, 16.547], [3.652, 7.143, 16.656], [4.809, 2.792, 11.026], [9.328, 2.484, 20.228], [2.256, 6.761, 17.818], [1.197, 6.352, 14.623], [9.096, 9.128, 17.068], [10.26, 2.568, 13.845], [0.493, 2.034, 16.312]]}, "structure_after_r2SCAN": {"cell_angstrom": [10.5, 10.5, 29.0], "elements": "O O O O O Si Si O Si Si Si O Si Si O O O Si O Si Si O O Si Si Si O O O O O Si O O O O O O O O Si O O O Si O O O O O O O O Si O O O Si Si O Si Si Si O Si O Si O O O O O Hf O O O Hf O Hf O O O O O O O Hf O O O Hf Hf O O O O Hf O O O O O O Hf Hf O Hf O Hf O O Hf O O Hf Hf O O Hf O Hf O Hf O Hf O Hf O O Hf O Hf O O Hf O O O O O O O Hf Hf Nb O O Al O Nb O O O Nb O Nb O O O O O Nb Al O O O Nb O O O", "tags": "10101100000011110010110100110001001100111010000101011100101101001011011021122222121211221221222121211111111222211122211221121112221212122121121111111111111111111111111111", "positions_angstrom": [[9.519, 7.463, 10.293], [6.463, 9.793, 5.064], [8.248, 6.014, 12.101], [7.145, 3.904, 5.444], [5.421, 3.191, 13.538], [9.324, 0.812, 8.825], [5.062, 9.721, 5.902], [4.737, 3.018, 5.988], [2.286, 0.317, 5.981], [1.471, 7.931, 7.25], [6.609, 5.971, 8.337], [3.157, 4.156, 7.718], [2.411, 5.34, 11.862], [8.56, 6.156, 10.513], [1.16, 8.09, 8.831], [2.967, 2.462, 12.586], [5.326, 6.929, 7.962], [5.747, 4.28, 6.179], [2.187, 6.911, 12.146], [3.699, 2.698, 7.177], [0.15, 8.626, 9.976], [6.925, 8.314, 18.19], [3.79, 0.089, 5.345], [4.34, 3.315, 12.359], [8.681, 3.822, 6.012], [6.807, 9.943, 8.331], [9.882, 9.998, 9.586], [3.807, 8.41, 10.636], [4.597, 8.189, 5.792], [6.177, 4.528, 7.73], [0.676, 4.201, 8.356], [4.0, 1.908, 9.905], [8.748, 3.639, 7.632], [8.982, 10.395, 5.124], [1.37, 4.858, 13.061], [7.042, 6.132, 9.88], [1.889, 9.407, 6.693], [8.011, 6.479, 7.616], [9.746, 2.21, 9.553], [7.691, 0.738, 8.789], [2.14, 4.013, 9.032], [4.516, 2.015, 8.396], [4.163, 0.386, 10.37], [9.978, 0.842, 7.341], [9.97, 1.032, 5.725], [5.452, 10.163, 7.441], [8.366, 7.775, 5.302], [2.484, 2.571, 9.752], [2.732, 6.909, 6.998], [1.153, 9.002, 11.203], [0.962, 0.732, 5.117], [3.157, 9.079, 13.073], [5.293, 6.387, 16.373], [2.594, 8.441, 11.726], [9.45, 2.54, 5.365], [2.49, 1.681, 6.855], [1.145, 9.686, 16.484], [7.912, 9.303, 5.642], [5.021, 9.528, 10.723], [6.23, 9.226, 9.654], [9.066, 6.73, 6.356], [5.858, 1.984, 14.561], [4.341, 6.862, 6.653], [4.889, 5.607, 5.748], [0.812, 9.816, 14.912], [9.337, 5.275, 5.674], [9.724, 3.706, 8.91], [5.693, 9.563, 12.167], [0.046, 7.358, 6.686], [2.173, 5.069, 10.28], [9.276, 4.796, 10.011], [7.828, 9.237, 7.276], [9.618, 9.467, 22.09], [1.657, 5.964, 19.778], [10.233, 7.719, 18.499], [0.231, 0.718, 21.811], [6.95, 7.717, 23.181], [5.798, 2.467, 23.62], [4.359, 2.465, 22.101], [2.99, 9.459, 23.563], [6.53, 0.52, 18.273], [0.546, 5.968, 23.626], [8.725, 2.862, 16.247], [5.799, 5.971, 23.62], [4.331, 4.196, 18.098], [6.791, 2.598, 19.657], [6.951, 4.218, 23.186], [2.989, 5.962, 23.574], [4.17, 9.5, 19.988], [0.232, 4.216, 21.814], [9.616, 2.468, 22.093], [2.873, 7.647, 19.471], [2.953, 0.716, 21.615], [5.479, 4.215, 21.804], [2.99, 2.458, 23.579], [9.484, 4.333, 17.891], [9.617, 5.968, 22.089], [3.851, 2.422, 19.914], [0.547, 2.465, 23.63], [6.857, 4.227, 17.779], [1.156, 1.201, 18.668], [4.941, 0.707, 14.31], [9.066, 9.562, 19.872], [5.444, 2.4, 18.043], [0.476, 5.908, 18.08], [5.808, 2.388, 16.115], [0.123, 9.756, 18.138], [5.48, 7.714, 21.795], [4.362, 5.964, 22.1], [2.956, 7.703, 21.615], [8.238, 2.471, 23.558], [8.38, 7.555, 19.44], [3.913, 4.879, 12.242], [4.424, 7.788, 18.184], [1.699, 7.713, 23.2], [1.697, 4.212, 23.206], [8.206, 4.217, 21.601], [6.431, 9.326, 15.784], [5.546, 5.867, 18.222], [8.206, 0.722, 21.601], [6.947, 0.718, 23.184], [9.477, 5.836, 19.957], [2.923, 0.556, 19.478], [8.238, 9.468, 23.551], [2.918, 4.307, 19.516], [1.379, 3.841, 18.286], [5.249, 9.542, 17.486], [2.954, 4.205, 21.622], [0.548, 9.465, 23.627], [4.363, 9.464, 22.092], [4.066, 0.748, 17.837], [1.699, 0.713, 23.202], [1.782, 0.457, 14.27], [0.234, 7.718, 21.806], [8.092, 4.252, 19.519], [5.799, 9.467, 23.614], [8.238, 5.971, 23.553], [1.714, 9.314, 19.362], [8.208, 7.715, 21.598], [9.808, 10.503, 14.687], [4.199, 5.939, 19.951], [5.477, 0.717, 21.799], [8.045, 0.928, 19.498], [4.89, 9.259, 14.0], [7.242, 6.273, 13.687], [6.984, 6.016, 19.682], [3.977, 8.896, 15.925], [8.116, 4.582, 16.542], [0.752, 8.294, 14.279], [9.176, 1.776, 14.752], [0.359, 5.816, 15.881], [9.318, 0.925, 17.925], [7.548, 4.898, 14.886], [10.496, 2.52, 17.691], [2.886, 6.53, 14.946], [1.792, 2.37, 14.086], [5.721, 7.256, 13.707], [2.721, 3.254, 15.226], [8.334, 7.509, 14.524], [7.426, 1.666, 14.119], [8.225, 6.369, 17.124], [7.808, 8.095, 16.304], [3.685, 7.216, 16.411], [4.887, 2.832, 10.912], [9.37, 2.554, 19.915], [2.289, 6.821, 17.552], [1.218, 6.42, 14.38], [9.115, 9.15, 16.785], [10.3, 2.648, 13.611], [0.563, 2.082, 16.036]]}, "run_times": ["melt and quench of 2 cells with the learned potential PET-MAD, 64 runs (170 atoms): 2,141 to 6,332 s each on 4 vCPUs (AMD EPYC, Intel Xeon).", "r²SCAN relaxation, 128 runs (170 atoms): 119 to 1,205 s each on 16 vCPUs (AMD EPYC, Intel Xeon).", "HSE06 single point, 4 runs (170 atoms): 407 to 812 s each on 16 vCPUs (AMD EPYC)."]}